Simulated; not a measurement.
{"formula": "Ag2FeF6", "space_group": "P4_2/mnm", "property": "plasma frequency and Fermi velocity", "method": {"name": "r²SCAN+U (U = 2.5 eV on Fe)", "program": "The DFT code and BoltzTraP2 26.3.1", "known_error": "In our tests on 28 metals, its plasma frequencies missed the measured ones by 13% in the median and were mostly too high, most of all in the magnets Fe and FeSn, at 1.7 and 2.6 times the measured."}, "notes": ["BoltzTraP2 interpolated the bands from 216 irreducible k-points. The sums over the Fermi surface are at 300 K, without spin–orbit coupling. The plasma frequency is Drude's, unscreened. All electrons are taken to have one mean free path λ, which isn't calculated. Correlations that make electrons heavier are left out.", "These figures depend on the U, and this method can leave a real Mott insulator metallic.", "These are the figures of the magnetic order that is given, and can change much with that order.", "The remaining notes are on the crystal's structure and ground state.", "r²SCAN+U can choose the wrong magnetic order, or give one to a crystal that really has none."], "caution": "The crystal's structure or ground state is in some doubt; see the notes after the results.", "values": {"plasma_frequency_eV": 1.23, "rms_fermi_velocity_1e5_m_per_s": 1.34, "resistivity_times_mean_free_path_1e-16_ohm_m2": 46.9, "lowest_plasma_frequency_eV": 0.55, "highest_plasma_frequency_eV": 1.46, "resistivity_times_mean_free_path_along_best_axis_1e-16_ohm_m2": 33.5, "resistivity_times_mean_free_path_along_worst_axis_1e-16_ohm_m2": 237, "spin_polarisation_of_current_percent": 100}, "structure": {"cell": {"a": 4.964, "c": 10.324}, "sites": [["Ag", "4e", 0, 0, 0.3366], ["Fe", "2a", 0, 0, 0], ["F", "4f", 0.2706, 0.2706, 0], ["F", "8j", 0.3125, 0.3125, 0.3593]], "relaxed_in": "r²SCAN+U (U = 2.5 eV on Fe)", "starting_structure": "a calculated one from the Open Quantum Materials Database"}, "ground_state": {"method": "r²SCAN+U", "program": "dft", "energy_above_hull_meV_per_atom": 24, "magnetic_order": "ferrimagnetic"}, "notes_on_the_results": {"notes": ["The plasma frequency is 1.46 eV in the ab plane and 0.55 along c, with a root mean square of 1.23.", "The resistivity times λ is 33.5 × 10⁻¹⁶ Ω m² in the ab plane and 237 along c, with a harmonic mean of 46.9.", "The mean plasma frequency is 1.23 eV for the majority spin and 0.00 eV for the minority spin, which add in squares. In these sums the two spins have 0.46 and 0.00 states per eV and atom. With one relaxation time, the current's spin polarisation is 100%, in favour of the majority spin.", "The remaining notes are on the crystal's structure and ground state.", "The crystal comes out as a metal with its U, which suits insulators: a U favours moments, and an order of charges or orbitals that would open a gap can be missed."]}, "run_times": {"this_property": ["r²SCAN+U single point with band energies, 5 runs (18 atoms, 384 k-points, spin-polarised): from 16 s (bands at 40 k-points) to 63 s (bands at 320 k-points) on 16 vCPUs (AMD EPYC), summing to 3.4 min.", "BoltzTraP2, band interpolation and Boltzmann transport, 3 runs (18 atoms, 6 bands): from 4 s (40 irreducible k-points) to 4 s (216 irreducible k-points) on 4 vCPUs (AMD EPYC), summing to 12 s.", "Together these used 55 vCPU-minutes."]}}